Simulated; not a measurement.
{"formula": "BaSrPt", "space_group": "P3m1", "property": "optical response and colour of a metal", "method": {"name": "r²SCAN+rVV10", "program": "dft", "known_error": "In our tests on 21 metals, its reflectance near 633 nm missed the measured one by 4 percentage points in the median, but by 19 to 28 in copper, TiN and AuAl₂, and in an earlier test by 38 in VN."}, "notes": ["The spectrum is that of independent particles, without local fields or spin–orbit coupling. The free electrons' damping isn't calculated, but taken as 0.1 eV. The transitions between bands are smeared by 0.1 eV, and their lifetimes, which would smooth peaks and dips, are left out.", "A reflectance is a flat surface's at normal incidence, and the colour is that of its mirror reflection in daylight. They and ε are means over polarisations. The film is free-standing and has that mean ε, and the sunlight is AM1.5G. The sphere is far smaller than the wavelength, and a value for a range is a mean over photon energy. The dip is the lowest clear local minimum from 390 to 750 nm, and its place is only rough.", "Local fields would change ε most for light polarised perpendicular to its layers.", "The lowest plasmon is taken as the first energy at which ε₁ rises through zero with an ε₂ under 2, or under 5 if that zero is sharp. The strongest peak of energy loss can lie far higher."], "values": {"unscreened_plasma_energy_of_free_electrons_eV": 2.43, "polarisation_of_plasmon_and_onset": "none, as they are those of the mean ε", "lowest_plasmon_eV": 6.26, "interband_onset_eV": null, "reflectance_percent": {"450 nm": 23, "550 nm": 38, "633 nm": 50, "650 nm": 51}, "permittivity_at_633_nm": {"ε1": -3.3, "ε2": 7.0}, "dip_in_reflectance": {"wavelength_nm": 460, "reflectance_percent": 21}, "interband_ε2": {"0.5 eV": 32, "0.75 eV": 28, "1 eV": 21, "1.25 eV": 16, "1.5 eV": 12, "2 eV": 6.4, "3 eV": 5.3, "5 eV": 5.4}, "plasmonic_quality_−ε1/ε2_at_633_nm": 0.47, "colour_CIELAB": {"L*": 68, "a*": 7, "b*": 22, "C*": 23}, "sunlight_absorbed_by_an_opaque_piece_percent": 53, "daylight_through_a_10_nm_film_percent": 60, "width_of_hyperbolic_range_eV": 0.0, "absorption_of_a_small_sphere_in_water_um2_per_um3": {"400 to 700 nm": 31, "700 to 1350 nm": 10}, "mean_interband_ε2_from_800_to_2500_nm": 21}, "structure": {"cell": {"a": 4.439, "c": 7.279}, "sites": [["Ba", "1a", 0, 0, 0], ["Sr", "1b", "1/3", "2/3", 0.4538], ["Pt", "1c", "2/3", "1/3", 0.2338]], "relaxed_in": "r²SCAN+rVV10", "starting_structure": "a calculated one from the Alexandria database"}, "ground_state": {"method": "r²SCAN+rVV10", "program": "dft", "energy_above_hull_meV_per_atom": 35, "magnetic_order": "none"}, "notes_on_the_results": {"notes": ["The free electrons' plasma energy is 2.43 eV (2.4 across c and 2.5 along c). The mean ε₁ first rises through zero at 2.44 eV, but with an ε₂ of 3.9 that is too damped to count as a plasmon. With such a loss a zero counts only if its width is under a fifth of its energy, and this one's width is 0.95 eV. The lowest zero that is sharp, or has little loss, is the plasmon at 6.26 eV. By axis, the lowest plasmons are: 6.29 eV (a zero at 2.40 eV is too damped) across c and 6.21 eV (a zero at 0.48 eV is too damped) along c.", "Up to 8 eV, the mean ε₂ of the transitions between bands has a local peak of 6.0 at 3.6 eV. It is already over 1 at 0.3 eV, the lowest energy that is looked at, so no onset is given. A clear window, in which it stays under 1 just above the plasmon, is looked for only where the plasmon lies under 5 eV.", "At 633 nm, depending on the polarisation, it reflects 48% across c and 55% along c, a contrast of 7 points.", "Between 0.5 and 5 eV, a small sphere of it in water absorbs with its most prominent peak at 2.31 eV, where its cross-section for each volume is 42 μm² per μm³ and ε is −1.3 + 3.7i for the polarisation that absorbs most. By 5 eV that cross-section has risen further, to 92. The sphere's plasmon needs ε₁ near −3.5 and a small ε₂.", "From 4.31 eV to 4.74 eV, ε₁ is negative for one polarisation and positive for another, and that is the widest of several such stretches. But to count as hyperbolic it has to be larger in size than ε₂ in both, and no such range is 0.05 eV wide. Within that stretch it comes nearest at 4.65 eV, where ε is −0.76 + 5.5i across c and 1.0 + 7.1i along c."]}, "run_times": {"this_property": ["r²SCAN+rVV10 single point with independent-particle optics (3 atoms, 576 k-points, 68 bands, k·p interpolation between the k-points): 48 s on 4 vCPUs (AMD EPYC)."]}}